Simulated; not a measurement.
{"material": "amorphous SiO₂/largely crystalline HfO₂ with an oxide layer of 75% Ti and 25% Ce", "family": "dipole layers between amorphous silica and largely crystalline hafnia", "design": {"dopant": "Ti", "codopant": "Ce", "share": 25}, "added_cations_1e14_per_cm2": {"Ce": 1.81, "Ti": 5.44}, "method": "Learned potentials made this structure. NEP89 quenched the two films, and PET-MAD relaxed them, and then, with every mass set to 25 u, melted the middle of the stack at 5000 K, held it at 3200 K for 4.5 ps, cooled it to 1400 K in 9 ps and then to 100 K, and relaxed it. r²SCAN at 500 eV (PAW, Γ point, dipole correction) then relaxed it for up to 12 steps, towards 0.12 eV/Å. Atoms tagged 0 stayed where the potentials put them, and those tagged 2 moved as one body. The undoped stacks' and crystalline oxides' values were calculated beforehand in the DFT code, with the same PAW files. A threshold shift is the vacuum step of a blank, which is the same stack with a layer of HfO₂, less this stack's.", "check_against_measurements": "This method missed its check: for six elements, differences between mean shifts were 0.32 V off, where 0.25 was allowed and predicting no change gives 0.44. That supports a large change's direction, and not its size. The other quantities are unchecked. No measured shift was compared for Ce. Measured with Ti alone, in other stacks: about +0.25 V for 1 nm of its oxide (Maeng et al., Applied Physics Letters 96, 082905, 2010).", "limits": "There is no silicon channel, gate metal or fixed charge, and the layer was put at the interface by hand. The potentials have no explicit long-range electrostatics. PET-MAD's energies favour large dipoles more than r²SCAN's do, so it probably exaggerates differences between layers. The slab's free faces can set its gap. The melt's height is fixed by an assumed volume for each oxide, which the added thickness mostly repeats.", "note": "This is one small glass. Its step scatters from glass to glass by 0.6 to 1.2 V, depending on the layer, so only the mean of many is a prediction. A state's shares are as the DFT code divides it among the atoms, and another division would give other shares.", "zero_of_the_shifts": "The blank only adds HfO₂ to HfO₂, which should shift nothing, yet its vacuum step lies 0.26 ± 0.05 V from that of the stack with no layer, for an unknown cause. So the zero of these shifts is unsure by about that much, and those from the blank were mostly more negative than the measured ones.", "threshold_shift_of_all_cells_V": {"mean": -0.278, "standard_error": 0.061, "cells": 122, "mean_from_the_stack_with_no_layer": -0.015}, "r2SCAN": {"vacuum_step_hafnia_less_silica_eV": -1.811, "slab_gap_eV": 0.452, "highest_filled_state_shares": {"Si": 0.04, "O": 0.95, "Hf": 0.0, "Ti": 0.0, "Ce": 0.01}, "lowest_empty_state_shares": {"Si": 0.0, "O": 0.04, "Hf": 0.0, "Ti": 0.0, "Ce": 0.96}, "threshold_shift_V": 0.028, "largest_force_left_eV_per_angstrom": 0.157, "dopants": {"Ce": {"effective_coordination_number": 4.5, "oxygen_bond_angstrom": 2.18, "share_of_its_oxygens_on_Si": 0.27, "share_of_its_oxygens_on_Hf": 0.73}, "Ti": {"effective_coordination_number": 4.41, "oxygen_bond_angstrom": 1.868, "share_of_its_oxygens_on_Si": 0.23, "share_of_its_oxygens_on_Hf": 0.68}}, "Si_O_Si_bridges": 44, "oxygens_on_one_Si": 9, "O_O_bonds": 0}, "structure_from_the_learned_potentials": {"cell_angstrom": [10.5, 10.5, 29.0], "elements": "Si Si Si O O Si O Si O O O O O Si O Si O Si O O O Si O O Si O O O O O Si Si Si O Si Si O Si O O O O Si O Si O O O O O Si Si O O O Si Si O O O Si O O Si O O O O O O O O O O Hf O Hf Hf Hf O O Hf O O O O O O Hf Hf O Hf Hf O O Hf Hf O O Hf Hf Hf O O O Hf O Hf O Hf Hf O O O O O Hf O O Hf O O O O O O O O O O Hf O O O O O Hf O O Hf O O O Hf O O Ti O Ti O O O O O Ti Ti Ce O O O Ti O O O O O Ce Ti", "tags": "011111111000010101011101111100100011001111100111110000000001000010010111211122221121122112212122121221212111221211121122111121211211222121222221111111111111111111111111", "positions_angstrom": [[6.223, 4.49, 6.488], [6.739, 4.895, 9.407], [8.193, 2.584, 10.58], [6.283, 3.05, 14.894], [7.029, 7.431, 11.186], [1.62, 5.062, 10.823], [1.185, 4.584, 9.351], [8.466, 6.788, 10.97], [8.147, 4.057, 16.54], [4.187, 0.811, 5.838], [7.568, 8.087, 5.939], [6.368, 3.982, 8.016], [7.666, 4.291, 5.74], [8.627, 6.432, 14.065], [9.73, 7.758, 7.42], [1.278, 2.74, 12.849], [4.166, 2.169, 8.032], [3.947, 1.12, 11.904], [9.373, 4.705, 7.675], [8.327, 2.525, 12.243], [3.853, 10.048, 12.279], [3.394, 8.652, 11.596], [4.89, 8.663, 6.293], [3.157, 5.096, 11.309], [9.133, 1.589, 13.378], [8.219, 5.667, 9.785], [8.702, 6.032, 12.45], [6.311, 9.44, 10.309], [3.679, 10.112, 8.131], [10.27, 10.38, 7.148], [7.246, 10.3, 9.362], [9.988, 9.17, 8.162], [6.169, 7.696, 6.748], [6.127, 0.39, 8.313], [5.898, 7.774, 9.979], [3.671, 5.872, 12.643], [9.416, 6.224, 5.391], [9.2, 7.764, 5.886], [9.476, 3.197, 9.838], [0.916, 4.032, 11.887], [0.937, 8.843, 16.53], [9.7, 7.866, 10.626], [0.818, 8.134, 10.272], [8.571, 9.499, 8.839], [10.389, 3.931, 8.687], [4.298, 8.064, 10.391], [7.87, 1.111, 10.119], [6.909, 3.629, 10.519], [1.286, 6.63, 10.644], [5.108, 1.788, 12.854], [9.216, 4.729, 6.044], [3.746, 9.859, 6.511], [6.428, 7.874, 8.372], [5.076, 3.48, 5.883], [2.205, 9.547, 5.971], [0.645, 10.102, 5.815], [0.906, 2.618, 6.145], [0.977, 9.071, 8.782], [0.717, 1.18, 5.343], [5.631, 5.992, 9.729], [3.995, 2.358, 6.412], [5.842, 6.102, 6.45], [2.51, 2.918, 6.02], [4.596, 0.791, 8.794], [4.316, 1.169, 10.339], [0.59, 2.769, 7.765], [10.373, 3.712, 5.469], [1.838, 8.992, 11.188], [10.183, 8.895, 5.12], [9.711, 5.476, 14.759], [2.618, 1.996, 12.299], [6.124, 0.241, 18.389], [9.822, 4.658, 22.058], [8.088, 3.202, 19.682], [6.211, 7.245, 19.666], [4.472, 5.124, 16.317], [1.073, 0.523, 22.351], [6.322, 8.431, 23.448], [2.818, 3.185, 23.45], [6.322, 9.905, 22.059], [4.723, 8.448, 20.118], [8.301, 4.81, 18.496], [6.321, 1.933, 21.865], [0.968, 3.121, 19.94], [1.602, 8.291, 19.192], [4.57, 1.888, 23.823], [1.072, 1.893, 23.823], [2.845, 3.477, 18.252], [6.316, 1.955, 19.644], [9.821, 3.187, 23.45], [2.823, 9.908, 22.065], [9.857, 1.916, 19.29], [6.318, 3.184, 23.45], [3.425, 7.464, 12.707], [1.072, 7.141, 23.824], [9.825, 8.436, 23.452], [5.828, 6.704, 16.178], [2.822, 1.935, 21.865], [6.338, 8.626, 15.194], [4.571, 0.521, 22.35], [4.569, 5.77, 22.344], [5.157, 9.714, 16.705], [6.325, 7.182, 21.861], [4.855, 5.761, 20.112], [8.067, 1.888, 23.822], [1.204, 4.764, 18.616], [7.859, 8.572, 19.678], [2.484, 7.89, 17.336], [8.072, 7.138, 23.817], [1.071, 5.775, 22.348], [3.084, 9.41, 19.962], [1.068, 4.335, 23.877], [4.28, 0.662, 20.213], [0.558, 1.285, 17.536], [0.871, 5.891, 20.247], [4.57, 4.33, 23.871], [10.151, 3.872, 15.764], [6.425, 5.719, 17.99], [9.828, 1.938, 21.867], [2.822, 8.434, 23.45], [2.846, 6.075, 18.211], [8.03, 6.031, 20.148], [4.668, 3.142, 19.941], [10.051, 3.626, 17.977], [8.07, 4.331, 23.873], [4.117, 7.81, 16.156], [9.824, 9.908, 22.064], [8.024, 0.71, 20.144], [3.468, 9.587, 17.936], [6.321, 4.655, 22.058], [2.786, 2.156, 19.838], [6.209, 8.146, 17.685], [4.573, 7.136, 23.817], [2.82, 7.185, 21.863], [9.832, 7.187, 21.864], [2.931, 5.31, 13.97], [8.07, 5.77, 22.346], [1.499, 0.543, 20.172], [2.818, 4.658, 22.062], [8.071, 0.52, 22.35], [4.574, 9.578, 23.875], [8.07, 9.58, 23.876], [1.074, 9.584, 23.88], [4.529, 4.644, 18.474], [4.065, 0.076, 15.26], [0.123, 1.579, 12.755], [10.407, 10.194, 17.158], [8.606, 9.66, 16.619], [2.906, 4.311, 15.455], [9.873, 6.117, 18.123], [1.22, 3.254, 14.401], [8.408, 0.18, 13.606], [9.074, 2.388, 14.791], [9.838, 9.957, 18.868], [7.834, 10.013, 18.588], [7.914, 9.441, 14.91], [6.632, 4.053, 13.141], [6.428, 0.742, 15.789], [5.217, 5.436, 12.746], [1.375, 4.769, 16.453], [7.247, 2.421, 16.544], [3.67, 2.706, 15.332], [8.854, 8.01, 14.296], [6.029, 2.991, 17.821], [8.387, 1.486, 17.704], [7.146, 6.012, 14.676], [10.011, 7.588, 19.7], [4.921, 1.539, 14.734]]}, "structure_after_r2SCAN": {"cell_angstrom": [10.5, 10.5, 29.0], "elements": "Si Si Si O O Si O Si O O O O O Si O Si O Si O O O Si O O Si O O O O O Si Si Si O Si Si O Si O O O O Si O Si O O O O O Si Si O O O Si Si O O O Si O O Si O O O O O O O O O O Hf O Hf Hf Hf O O Hf O O O O O O Hf Hf O Hf Hf O O Hf Hf O O Hf Hf Hf O O O Hf O Hf O Hf Hf O O O O O Hf O O Hf O O O O O O O O O O Hf O O O O O Hf O O Hf O O O Hf O O Ti O Ti O O O O O Ti Ti Ce O O O Ti O O O O O Ce Ti", "tags": "011111111000010101011101111100100011001111100111110000000001000010010111211122221121122112212122121221212111221211121122111121211211222121222221111111111111111111111111", "positions_angstrom": [[6.223, 4.49, 6.488], [6.764, 4.914, 9.36], [8.209, 2.595, 10.558], [6.743, 3.234, 14.6], [7.181, 7.408, 11.147], [1.757, 5.106, 10.76], [1.191, 4.623, 9.324], [8.597, 6.777, 10.806], [8.77, 4.201, 16.325], [4.187, 0.811, 5.838], [7.568, 8.087, 5.939], [6.368, 3.982, 8.016], [7.666, 4.291, 5.74], [9.248, 6.328, 13.784], [9.73, 7.758, 7.42], [1.445, 2.715, 12.649], [4.166, 2.169, 8.032], [4.088, 1.091, 11.886], [9.373, 4.705, 7.675], [8.383, 2.592, 12.216], [3.935, 10.044, 12.328], [3.436, 8.662, 11.644], [4.89, 8.663, 6.293], [3.287, 5.134, 11.326], [9.322, 1.646, 13.215], [8.25, 5.681, 9.64], [8.984, 5.915, 12.197], [6.368, 9.421, 10.332], [3.679, 10.112, 8.131], [10.27, 10.38, 7.148], [7.25, 10.306, 9.355], [9.988, 9.17, 8.162], [6.169, 7.696, 6.748], [6.127, 0.39, 8.313], [5.965, 7.766, 9.998], [3.814, 5.932, 12.645], [9.416, 6.224, 5.391], [9.2, 7.764, 5.886], [9.5, 3.203, 9.843], [1.063, 4.084, 11.83], [1.667, 9.03, 16.215], [9.817, 7.847, 10.524], [0.931, 8.164, 10.225], [8.571, 9.499, 8.839], [10.389, 3.931, 8.687], [4.382, 8.029, 10.496], [7.86, 1.129, 10.115], [6.955, 3.681, 10.509], [1.476, 6.68, 10.566], [5.262, 1.814, 12.766], [9.216, 4.729, 6.044], [3.746, 9.859, 6.511], [6.428, 7.874, 8.372], [5.076, 3.48, 5.883], [2.205, 9.547, 5.971], [0.645, 10.102, 5.815], [0.906, 2.618, 6.145], [0.977, 9.071, 8.782], [0.717, 1.18, 5.343], [5.671, 5.996, 9.753], [3.995, 2.358, 6.412], [5.842, 6.102, 6.45], [2.51, 2.918, 6.02], [4.596, 0.791, 8.794], [4.458, 1.116, 10.336], [0.59, 2.769, 7.765], [10.373, 3.712, 5.469], [1.908, 9.041, 11.169], [10.183, 8.895, 5.12], [10.312, 5.321, 14.394], [2.766, 2.001, 12.084], [6.859, 0.351, 18.158], [10.629, 4.805, 21.785], [8.804, 3.324, 19.488], [7.021, 7.419, 19.437], [5.338, 5.244, 16.137], [1.88, 0.67, 22.078], [7.129, 8.578, 23.175], [3.625, 3.331, 23.177], [7.129, 10.052, 21.786], [5.542, 8.626, 19.854], [9.01, 4.919, 18.286], [7.128, 2.079, 21.592], [1.735, 3.196, 19.615], [2.383, 8.413, 18.911], [5.377, 2.035, 23.55], [1.879, 2.04, 23.55], [3.635, 3.66, 17.963], [7.073, 2.066, 19.389], [10.629, 3.333, 23.178], [3.63, 10.055, 21.792], [10.542, 2.021, 19.001], [7.126, 3.33, 23.177], [3.356, 7.476, 12.768], [1.879, 7.288, 23.551], [10.632, 8.582, 23.179], [6.603, 6.857, 16.003], [3.629, 2.082, 21.592], [7.071, 8.732, 14.952], [5.379, 0.668, 22.077], [5.376, 5.916, 22.071], [5.877, 9.853, 16.475], [7.132, 7.328, 21.588], [5.599, 5.955, 19.856], [8.875, 2.035, 23.549], [1.894, 4.861, 18.347], [8.692, 8.72, 19.427], [3.188, 8.077, 17.046], [8.88, 7.285, 23.544], [1.878, 5.921, 22.075], [3.868, 9.537, 19.709], [1.875, 4.482, 23.604], [5.075, 0.805, 19.941], [1.128, 1.562, 17.073], [1.661, 6.026, 19.961], [5.377, 4.476, 23.598], [10.744, 3.778, 15.56], [7.187, 5.921, 17.805], [10.635, 2.084, 21.594], [3.63, 8.58, 23.177], [3.477, 6.176, 17.722], [8.822, 6.179, 19.91], [5.416, 3.297, 19.746], [10.676, 3.748, 17.811], [8.877, 4.477, 23.6], [4.907, 7.934, 15.987], [10.631, 10.054, 21.791], [8.794, 0.82, 19.861], [4.216, 9.735, 17.699], [7.128, 4.802, 21.785], [3.57, 2.293, 19.572], [7.095, 8.371, 17.451], [5.38, 7.283, 23.544], [3.628, 7.332, 21.59], [10.64, 7.334, 21.591], [3.355, 5.22, 14.022], [8.878, 5.917, 22.073], [2.316, 0.652, 19.878], [3.626, 4.804, 21.789], [8.879, 0.666, 22.078], [5.381, 9.725, 23.602], [8.877, 9.726, 23.603], [1.881, 9.73, 23.607], [5.355, 4.756, 18.286], [4.607, 0.139, 15.114], [0.232, 1.631, 12.448], [11.112, 10.396, 16.766], [9.335, 9.825, 16.238], [3.644, 4.495, 15.645], [10.584, 6.258, 17.884], [1.487, 2.995, 14.223], [8.723, 0.158, 13.322], [9.367, 2.316, 14.693], [10.581, 10.179, 18.489], [8.547, 10.11, 18.265], [8.684, 9.337, 14.565], [6.878, 4.38, 12.963], [6.877, 0.995, 15.631], [5.423, 5.755, 12.686], [1.892, 4.747, 16.24], [7.887, 2.555, 16.248], [4.128, 2.81, 15.355], [9.607, 7.894, 13.947], [6.731, 3.183, 17.638], [8.966, 1.642, 17.461], [7.758, 6.069, 14.463], [10.79, 7.718, 19.426], [5.337, 1.665, 14.622]]}, "run_times": ["melt and quench of 2 cells with the learned potential PET-MAD, 64 runs (168 atoms): 2,931 to 5,860 s each on 4 vCPUs (AMD EPYC).", "r²SCAN relaxation, 128 runs (168 atoms): 215 to 11,271 s each on 16 vCPUs (AMD EPYC, Intel Xeon).", "HSE06 single point, 4 runs (168 atoms): 455 to 694 s each on 16 vCPUs (AMD EPYC)."]}